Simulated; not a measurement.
{"formula": "TlCdPuBr6", "space_group": "P-31c", "property": "magnetic ground state among collinear orders", "method": {"name": "r²SCAN+U (U = 1 eV on Pu)", "program": "dft", "known_error": "Our tests don't give its error for the magnetic order of a compound of Np or Pu, and it can choose the wrong order, or give one to a crystal that really has none."}, "notes": ["The moments are spins alone, and a site's is that within a sphere whose radius is about 0.4 of its atom's shortest bond.", "The values with spin–orbit coupling rest on a further run, with no atom moved and the spins started along c. All the others leave it out. A small change in an actinide's spin doesn't show that the coupling matters little.", "The moments on plutonium are the spins alone, without the orbital moment, which opposes the spin and is usually as large or larger. The real moments on plutonium, and their order, may be quite different, or they may vanish. With five 5f electrons plutonium's real moment is about 1 μB at most, and with six it is zero, so a larger spin here doesn't mean a larger real moment.", "With spin–orbit coupling a gap in r²SCAN+U is usually too narrow, so it needn't be nearer the real one than the gap without."], "caution": "Some of these results are doubtful; see the notes after them.", "values": {"magnetic_order": "ferromagnetic", "kind_of_order_is_decided_in_this_method": false, "net_moment_μB_per_formula_unit": 5.0, "magnetisation_T": 0.17, "site_moments_μB": {"Pu": 4.82}, "with_spin_orbit": {"sizes_of_spin_moments_μB": {"Pu": 4.65}, "net_spin_moment_μB_per_formula_unit": 4.86}, "without_it_on_the_same_k_points": {"sizes_of_spin_moments_μB": {"Pu": 4.82}, "net_spin_moment_μB_per_formula_unit": 5.0}, "list_of_orders": [{"order": "parallel spins", "energy_meV_per_magnetic_atom": 0}, {"order": "spins opposed in none of the Pu–Pu pairs at 7.35 Å and half at 8.29 Å", "energy_meV_per_magnetic_atom": 0.0}, {"order": "spins opposed in none of the Pu–Pu pairs at 7.35 Å and all at 8.29 Å", "energy_meV_per_magnetic_atom": 0.0}, {"order": "spins opposed in 2/3 of the Pu–Pu pairs at 7.35 Å and all at 8.29 Å", "energy_meV_per_magnetic_atom": 0.1}]}, "structure": {"cell": {"a": 7.348, "c": 14.271}, "sites": [["Tl", "2b", 0, 0, 0], ["Cd", "2c", "1/3", "2/3", 0.25], ["Pu", "2d", "2/3", "1/3", 0.25], ["Br", "12i", 0.0106, 0.3724, 0.1362]], "relaxed_in": "r²SCAN+U (U = 1 eV on Pu)", "starting_structure": "a calculated one from the Alexandria database"}, "ground_state": {"method": "r²SCAN+U", "program": "dft", "energy_above_hull_meV_per_atom": 31}, "notes_on_the_results": {"notes": ["By their coarse meshes of k-points, the list's energies can be several meV off.", "The magnetic order is undecided, since the lowest states are too close to rank with confidence. One of them has opposed spins and no net moment, and the values are for another. The spins lie 7.3 Å or more apart and hardly couple, so they would be paramagnetic at all but the lowest temperatures.", "This is the lowest state found from nine collinear starts. The list's distances and energies, per Pu, are from rougher runs with fewer k-points, on the structure relaxed from parallel spins. The list leaves out further states, from +0.1 up.", "An order of the f orbitals strains the crystal by up to 0.3% and shifts atoms by up to 0.02 Å, which is averaged out in the structure that is given.", "The electrons with a U may settle in several states, and this is the lowest that a search found in this cell. The orbitals with a U have less symmetry than the starting structure, and the atoms were free to follow. A run that starts from free atoms' orbitals, with high parallel spins, ends instead in a metal. That lies 55 meV per atom above the lowest state that a search of the orbitals finds, with both on a starting guess that a learned potential had relaxed and DFT hadn't."]}}